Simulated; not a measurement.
{"formula": "CaYbAg2Bi2", "space_group": "P3m1", "property": "relaxed structure and formation energy", "method": {"name": "r²SCAN+rVV10", "program": "dft", "known_error": "On compounds with a large volume per atom in our tests, it missed measured formation enthalpies by 0.06 eV per atom and volumes by 1.7% on average. Its competing phases and elements may have used any of our builds. Put on one zero, their energies agreed within 0.13 meV per atom in nine of ten, but about one magnetic run in fifty ended in another state."}, "notes": ["A learned potential took the relaxation's first steps, and DFT finished it. No distortion of lower symmetry was looked for, except any that an order of spins or orbitals brings, so the crystal may be unstable against one.", "The values with spin–orbit coupling rest on a further run, with no atom moved. All the others leave it out. In our tests on four compounds of Pb, formation energies lay 0.12 eV per atom below measured enthalpies on average without the coupling, and 0.03 below with it.", "The hull is built from a list of measured and predicted phases of these elements, in the same method. Most of those were relaxed by a learned potential and then loosely by DFT, which in a few left the potential's cell as it was.", "In our tests the cohesive energies of 22 transition metals missed by 0.4 eV per atom on average, and a compound carries its elements' errors in proportion.", "Without spin–orbit coupling, which lowers free atoms of Tl, Pb, Bi and Po, the cohesive energy is too high.", "The states at the Fermi level are averaged over about 0.1 eV.", "A label such as Ag1 counts that element's sites, in the structure's order.", "The formation energy is relative to fcc Ca, fcc Yb, fcc Ag and rhombohedral Bi.", "Our list of phases has no other structure of this formula, so none was compared.", "r²SCAN binds trivalent Yb too weakly, by about 0.6 eV for each Yb atom beyond its usual error, and divalent YbCl₂ by 0.4, in our tests against measurement."], "caution": "Some of these results are doubtful; see the notes after them.", "structure": {"cell": {"a": 4.815, "c": 7.708}, "sites": [["Ca", "1a", 0, 0, 0], ["Yb", "1a", 0, 0, 0.5007], ["Ag", "1b", "1/3", "2/3", 0.185], ["Ag", "1c", "2/3", "1/3", 0.6804], ["Bi", "1b", "1/3", "2/3", 0.7812], ["Bi", "1c", "2/3", "1/3", 0.2839]], "relaxed_in": "r²SCAN+rVV10", "before_relaxation": {"source": "a calculated one from the Open Quantum Materials Database", "space_group": "P3m1", "cell": {"a": 4.855, "c": 7.774}, "sites": [["Ca", "1a", 0, 0, 0], ["Yb", "1a", 0, 0, 0.5004], ["Ag", "1b", "1/3", "2/3", 0.1849], ["Ag", "1c", "2/3", "1/3", 0.6801], ["Bi", "1b", "1/3", "2/3", 0.782], ["Bi", "1c", "2/3", "1/3", 0.2864]]}}, "values": {"formation_energy_eV_per_atom": -0.628, "energy_above_hull_meV_per_atom": 11, "cohesive_energy_eV_per_atom": 3.28, "band_gap_eV": 0.0, "states_at_fermi_level_per_eV_per_atom": 0.09, "unenhanced_sommerfeld_coefficient_mJ_per_K2_per_mol_of_atoms": 0.22, "density_g_per_cm3": 9.09, "volume_Å3_per_atom": 25.79, "magnetic_order": "none", "formation_energy_with_spin_orbit_eV_per_atom": -0.593, "band_gap_with_spin_orbit_eV": 0.0, "states_at_fermi_level_with_spin_orbit_per_eV_per_atom": null, "dimensions_of_bonding": 3, "is_polar": true, "nearest_neighbours_Å": {"Ag–Bi": 2.88, "Yb–Ag": 3.11, "Ca–Ag": 3.12}, "neighbours": {"Ca": "6 Ag (3 at 3.12 and 3 at 3.71 Å), 6 Bi (3 at 3.25 and 3 at 3.54 Å) and 2 Yb at 3.85 and 3.86 Å", "Yb": "6 Ag (3 at 3.11 and 3 at 3.69 Å), 6 Bi (3 at 3.24 and 3 at 3.52 Å) and 2 Ca at 3.85 and 3.86 Å", "Ag1": "4 Bi (3 at 2.88 and 1 at 3.11 Å), 3 Ca at 3.12 Å and 3 Yb at 3.69 Å", "Ag2": "4 Bi (3 at 2.89 and 1 at 3.06 Å), 3 Yb at 3.11 Å and 3 Ca at 3.71 Å", "Bi1": "4 Ag (3 at 2.89 and 1 at 3.11 Å), 3 Ca at 3.25 Å and 3 Yb at 3.52 Å", "Bi2": "4 Ag (3 at 2.88 and 1 at 3.06 Å), 3 Yb at 3.24 Å and 3 Ca at 3.54 Å"}, "lowest_mixture_of_other_formulas": [{"formula": "CaAgBi", "space_group": "P6_3mc", "share_of_atoms": 0.5, "formation_energy_eV_per_atom": -0.65, "structure_is_from": "the Materials Project"}, {"formula": "Yb4Bi3", "space_group": "I-43d", "share_of_atoms": 0.233, "formation_energy_eV_per_atom": -1.065, "structure_is_from": "the Materials Project"}, {"formula": "Ag", "share_of_atoms": 0.167}, {"formula": "YbBi2", "space_group": "Cmcm", "share_of_atoms": 0.1, "formation_energy_eV_per_atom": -0.653, "structure_is_from": "the Materials Project"}], "energy_above_that_mixture_meV_per_atom": 11}, "notes_on_the_results": {"notes": ["No lower state came from starting with parallel spins.", "It has no gap, as the valence and conduction bands overlap, by at least 0.23 eV. r²SCAN puts ytterbium's filled 4f states too high, which often closes a gap. In that functional the crystal's electrons nearly fill whole bands, so the real one may well be a semiconductor.", "With spin–orbit coupling it has no gap, as the valence and conduction bands overlap by at least 0.38 eV. Without it there is none, as they overlap by at least 0.23 eV. The two overlaps come from different k-points, so a change in them needn't all be the coupling's."]}, "run_times": {"relaxation_and_ground_state": ["The learned potential PET-MAD, first guess at the structure, which DFT may not use (6 atoms): 24 s on 4 vCPUs (AMD EPYC).", "r²SCAN+rVV10 single point, 5 runs (6 atoms): from 8 s (75 k-points, spin-polarised) to 25 s (243 k-points, spin-polarised, light settings) on 4 vCPUs, summing to 83 s.", "r²SCAN+rVV10 relaxation (6 atoms, 288 k-points, 6 steps): 18 s on 16 vCPUs (Intel Xeon).", "r²SCAN+rVV10 single point with band energies, 2 runs (6 atoms, 320 k-points): 11 s (bands at 540 k-points) and 19 s (bands at 190 k-points) on 16 vCPUs.", "r²SCAN+rVV10 single point with band energies (6 atoms, 320 k-points, bands at 9 k-points): 23 s on 4 vCPUs (Intel Xeon).", "r²SCAN+rVV10 single point with density of states (6 atoms, 144 k-points, 1,152-point k-mesh for the density of states): 45 s on 4 vCPUs (Intel Xeon).", "r²SCAN+rVV10+SOC single point with density of states (6 atoms, 144 k-points, 1,152-point k-mesh for the density of states): 37 s on 16 vCPUs (Intel Xeon).", "r²SCAN+rVV10+SOC single point with band energies (6 atoms, 144 k-points, bands at 10 k-points): 16 s on 16 vCPUs (Intel Xeon).", "Together these used 39 vCPU-minutes."]}}